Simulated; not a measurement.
{"formula": "Ba3InS4Cl", "space_group": "I4/mcm", "property": "relaxed structure and ground state", "method": {"name": "revPBE", "program": "dft", "in_general": "The crystal is relaxed with density functional theory in a plane-wave PAW code, using revPBE, a GGA functional, with spin. DFT starts from a learned potential's guess (PET-MAD or PET-OMat) where that lies near the starting structure, and from the starting structure too where the guess goes far. A few collinear magnetic orders are tried wherever a moment survives, and the relaxation keeps the starting symmetry unless such an order lowers it. All this is at 0 K, for perfectly ordered crystals, without zero-point energy, spin–orbit coupling, a Hubbard U or long-range dispersion forces."}, "structure": {"cell": {"a": 8.569, "c": 14.669}, "sites": [["Ba", "4a", 0, 0, 0.25], ["Ba", "8h", 0.1563, 0.6563, 0], ["In", "4b", 0, 0.5, 0.25], ["S", "16l", 0.1565, 0.6565, 0.3585], ["Cl", "4c", 0, 0, 0]], "relaxed_in": "revPBE", "starting_structure": "a measured one from the Crystallography Open Database", "before_relaxation": {"space_group": "I4/mcm", "cell": {"a": 8.361, "c": 14.381}, "sites": [["Ba", "4a", 0, 0, 0.25], ["Ba", "8h", 0.1543, 0.6543, 0], ["In", "4b", 0, 0.5, 0.25], ["S", "16l", 0.1579, 0.6579, 0.3578], ["Cl", "4c", 0, 0, 0]]}}, "values": {"volume_Å3_per_atom": 29.92, "density_g_per_cm3": 4.26, "formation_energy_eV_per_atom": -1.736, "band_gap_eV": 2.91, "least_direct_gap_eV": 2.93, "magnetic_order": "none"}, "measured": ["Measured at an unlisted temperature: a = 8.361 Å and c = 14.381 Å (Pan et al., Journal of Solid State Chemistry, 2014; COD 1562238). The relaxed volume is 7.1% larger. In the measured cell, the relaxed fractional coordinates put every atom within 0.03 Å of its measured place."], "notes_on_the_results": {"notes": ["Relaxed Ba₃InS₄Cl: space group I4/mcm, 18 atoms in the primitive cell, 29.92 Å³ per atom, 4.26 g/cm³", "Neighbours: Ba1 has 8 S at 3.61 Å and 2 Cl at 3.67 Å. Ba2 has 6 S (2 at 3.07 and 4 at 3.39 Å) and 2 Cl at 3.24 Å. In has 4 S at 2.48 Å [InS₄ tetrahedron, angles 100 to 114°]. S has 1 In at 2.48 Å and 5 Ba (1 at 3.07, 2 at 3.39 and 2 at 3.61 Å). Cl has 6 Ba (4 at 3.24 and 2 at 3.67 Å). The shortest Ba–Ba distance is 3.79 Å.", "Formation energy: −1.736 eV per atom, from bcc Ba (space group Im-3m), tetragonal In (space group I4/mmm), orthorhombic S₈ (space group Fddd) and Cl₂ molecules.", "Magnetism: no moments survive from a start with parallel spins.", "Band gap (revPBE): 2.91 eV, indirect, from Γ to the zone-boundary point k = (0, 0, 1). The least direct gap is 2.93 eV, at the zone-boundary point k = (0, 0, 1). Here k is in the reciprocal axes of the conventional cell."]}, "run_times": {"this_calculation": ["revPBE single point, 2 runs (18 atoms): 13 s (16 k-points, spin-polarised) and 13 s (75 k-points) on 4 vCPUs (AMD EPYC).", "revPBE relaxation (18 atoms, 16 k-points, 5 steps): 13 s on 4 vCPUs (AMD EPYC).", "revPBE single point with band energies, 3 runs (18 atoms, 16 k-points): from 11 s (bands at 11 k-points) to 26 s (bands at 24 k-points) on 4 vCPUs (AMD EPYC), summing to 63 s.", "Together these used 6.8 vCPU-minutes."]}}